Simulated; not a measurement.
{"material": "amorphous SiO₂/largely crystalline HfO₂ with an oxide layer of Mg, at 3.6×10¹⁴ cations/cm²", "family": "thinner and thicker dipole layers between amorphous silica and largely crystalline hafnia", "design": {"dopant": "Mg", "codopant": null, "share": 50, "cations": 4}, "added_cations_1e14_per_cm2": {"Mg": 3.63}, "method": "Learned potentials made this structure. NEP89 quenched the two films, and PET-MAD relaxed them, and then, with every mass set to 25 u, melted the middle of the stack at 5000 K, held it at 3200 K for 4.5 ps, cooled it to 1400 K in 9 ps and then to 100 K, and relaxed it. r²SCAN at 500 eV (PAW, Γ point, dipole correction) then relaxed it for up to 12 steps, towards 0.12 eV/Å. Atoms tagged 0 stayed where the potentials put them, and those tagged 2 moved as one body. The undoped stacks' and crystalline oxides' values were calculated beforehand in the DFT code, with the same PAW files. A threshold shift is the vacuum step of a blank, which is the same stack with a layer of HfO₂, less this stack's. The blank's layer has as many cations as this one. What HSE06 adds to the blank is taken from a blank with eight. No cell was tested for whether bonds still join the silica to the hafnia.", "check_against_measurements": "At this dose the method failed its check. With La, Al and Y, mean shifts from the blank were 0.165 V off, where predicting no shift gives 0.166, though the three came out in the measured order. From the stack with no layer, which wasn't the check's zero, they were 0.05 V off. The measured values were interpolated or scaled from other doses, and the other elements and quantities are unchecked at this one. Measured with Mg alone, in other stacks: −0.2 V (Ritzenthaler et al., ICICDT 2015) and −0.5 V (Sato et al., VLSI Symposium 2008), both at unknown doses.", "limits": "There is no silicon channel, gate metal or fixed charge, and the layer was put at the interface by hand. The potentials have no explicit long-range electrostatics. PET-MAD's energies favour large dipoles more than r²SCAN's do, so it probably exaggerates differences between layers. The slab's free faces can set its gap. The melt's height is fixed by an assumed volume for each oxide, which the added thickness mostly repeats.", "note": "This is one small glass. Its step scatters from glass to glass by 0.6 to 1.2 V, depending on the layer, so only the mean of many is a prediction. A state's shares are as the DFT code divides it among the atoms, and another division would give other shares.", "zero_of_the_shifts": "The blank only adds HfO₂ to HfO₂, which should shift nothing, yet its vacuum step lies 0.21 ± 0.05 V from that of the stack with no layer, for an unknown cause. So the zero of these shifts is unsure by about that much, and those from the blank were mostly more negative than the measured ones.", "threshold_shift_of_all_cells_V": {"mean": -0.235, "standard_error": 0.078, "cells": 127, "mean_from_the_stack_with_no_layer": -0.021}, "r2SCAN": {"vacuum_step_hafnia_less_silica_eV": -1.562, "slab_gap_eV": 4.096, "highest_filled_state_shares": {"O": 0.94, "Si": 0.04, "Hf": 0.0, "Mg": 0.02}, "lowest_empty_state_shares": {"O": 0.4, "Si": 0.0, "Hf": 0.6, "Mg": 0.0}, "threshold_shift_V": -0.17, "largest_force_left_eV_per_angstrom": 0.115, "dopants": {"Mg": {"effective_coordination_number": 3.65, "oxygen_bond_angstrom": 1.983, "share_of_its_oxygens_on_Si": 0.91, "share_of_its_oxygens_on_Hf": 0.27}}, "Si_O_Si_bridges": 40, "oxygens_on_one_Si": 16, "O_O_bonds": 0}, "structure_from_the_learned_potentials": {"cell_angstrom": [10.5, 10.5, 27.0], "elements": "O O O O Si O O Si Si Si O O Si O O O O Si Si O O O O O Si Si O Si O O O O O Si Si Si O Si Si Si Si O O O O O O Si O O O O O O O O O O Si Si Si O O Si O O Si O O O Si O O O O O Hf O O Hf O O O O Hf O O O O O O O Hf O Hf O Hf O O Hf O O Hf Hf Hf Hf O Hf Hf O O Hf O O Hf O O O O O O Hf Hf O Hf O O O O O Hf Hf Hf O O Hf O Hf O O Hf O O O O Mg O O O Mg Mg Mg", "tags": "10110100000110001001000101100101011111111000110110010101111011101001000121111222212212211111221112221112111221121212212121112112121222221221122211111111", "positions_angstrom": [[3.285, 3.908, 11.779], [8.428, 9.501, 7.335], [1.307, 2.462, 9.394], [7.941, 8.015, 13.903], [6.46, 1.243, 5.859], [7.256, 6.886, 11.63], [7.334, 5.438, 5.576], [0.918, 10.482, 6.373], [5.293, 10.36, 8.103], [8.407, 6.592, 6.034], [3.147, 2.494, 5.942], [9.171, 5.797, 13.231], [6.888, 9.273, 13.783], [2.041, 4.934, 5.912], [6.105, 4.55, 7.825], [6.341, 0.931, 7.451], [5.341, 0.064, 9.694], [0.314, 2.493, 8.185], [7.405, 8.448, 8.031], [2.907, 6.505, 11.06], [0.814, 1.424, 7.095], [8.409, 8.034, 5.204], [5.873, 8.886, 7.642], [4.868, 5.153, 10.09], [0.693, 5.272, 6.78], [6.524, 8.151, 10.931], [4.869, 1.429, 11.81], [3.574, 0.929, 5.987], [9.287, 2.164, 8.579], [4.966, 2.635, 9.52], [3.861, 0.274, 7.463], [3.142, 8.97, 11.743], [2.281, 0.068, 5.475], [10.031, 9.178, 10.739], [3.957, 5.303, 11.448], [1.272, 5.664, 14.799], [6.898, 4.742, 14.178], [1.268, 7.947, 8.436], [8.898, 1.442, 10.042], [8.492, 7.099, 12.659], [3.473, 7.944, 10.527], [7.872, 6.982, 7.526], [10.147, 10.115, 5.424], [5.003, 0.852, 5.189], [5.069, 7.856, 10.342], [2.762, 8.177, 9.07], [0.218, 3.897, 7.444], [5.702, 1.49, 10.445], [0.542, 9.993, 11.771], [9.927, 5.966, 6.009], [1.153, 6.205, 8.007], [8.163, 9.417, 16.215], [7.592, 0.254, 5.198], [9.562, 8.071, 11.862], [3.555, 4.084, 7.952], [7.319, 1.702, 10.392], [4.898, 5.83, 12.668], [6.428, 9.314, 12.119], [0.4, 1.109, 12.343], [6.264, 4.364, 6.194], [5.364, 5.212, 14.089], [9.174, 10.314, 9.991], [0.254, 8.168, 9.698], [4.898, 4.13, 8.866], [9.804, 1.847, 11.348], [6.743, 2.852, 5.744], [3.355, 4.049, 6.327], [1.879, 1.704, 12.289], [0.94, 9.397, 7.577], [4.732, 4.597, 5.638], [8.635, 9.6, 5.726], [7.466, 8.476, 9.651], [4.409, 9.576, 19.996], [7.869, 0.857, 18.051], [7.645, 0.154, 14.129], [5.892, 4.542, 17.394], [8.795, 4.601, 14.83], [7.178, 0.83, 21.756], [1.88, 9.574, 19.79], [0.638, 2.576, 21.378], [7.177, 7.832, 21.767], [8.43, 6.102, 16.122], [7.177, 4.325, 21.762], [4.734, 4.33, 21.804], [3.94, 0.865, 16.18], [4.734, 7.824, 21.807], [4.413, 2.578, 19.991], [8.353, 7.81, 18.2], [5.354, 2.247, 16.738], [8.272, 4.303, 18.219], [3.096, 4.376, 18.18], [0.082, 9.549, 15.861], [5.882, 2.577, 21.384], [9.656, 9.576, 19.999], [4.149, 4.13, 16.422], [4.951, 6.183, 15.37], [7.172, 2.714, 17.546], [4.735, 0.829, 21.807], [7.128, 6.085, 19.807], [5.881, 9.576, 21.388], [0.492, 6.622, 15.904], [3.226, 7.495, 17.854], [9.189, 0.636, 15.417], [0.632, 6.077, 21.38], [1.46, 2.692, 17.742], [1.42, 9.826, 17.506], [0.303, 1.104, 17.266], [3.294, 7.826, 20.276], [5.877, 6.077, 21.388], [2.512, 5.37, 15.876], [2.844, 0.809, 18.115], [8.541, 7.828, 20.289], [0.524, 4.4, 17.754], [7.127, 9.578, 19.803], [7.173, 6.0, 17.724], [4.411, 6.079, 19.988], [9.99, 4.33, 21.809], [2.748, 2.602, 16.194], [1.931, 7.83, 21.754], [5.242, 9.946, 16.934], [9.657, 6.08, 19.995], [1.63, 6.089, 17.677], [6.964, 9.478, 17.752], [2.847, 9.502, 16.121], [3.297, 4.328, 20.272], [1.691, 6.593, 13.598], [8.414, 2.647, 15.839], [1.884, 2.579, 19.79], [5.95, 7.624, 17.48], [1.931, 4.324, 21.747], [4.424, 8.076, 16.255], [3.299, 0.827, 20.273], [8.545, 4.329, 20.287], [9.99, 0.828, 21.807], [9.66, 2.58, 19.995], [0.636, 9.574, 21.38], [0.527, 7.986, 17.958], [8.548, 0.828, 20.284], [1.93, 0.825, 21.744], [4.459, 3.874, 14.392], [9.587, 7.916, 16.516], [1.881, 6.083, 19.794], [9.988, 7.825, 21.811], [7.133, 2.582, 19.801], [5.428, 8.942, 14.426], [1.523, 8.141, 12.574], [0.314, 4.364, 14.659], [10.285, 1.054, 13.845], [3.91, 0.863, 14.257], [2.603, 2.507, 10.658], [4.421, 10.17, 12.787], [3.61, 2.483, 13.2]]}, "structure_after_r2SCAN": {"cell_angstrom": [10.5, 10.5, 27.0], "elements": "O O O O Si O O Si Si Si O O Si O O O O Si Si O O O O O Si Si O Si O O O O O Si Si Si O Si Si Si Si O O O O O O Si O O O O O O O O O O Si Si Si O O Si O O Si O O O Si O O O O O Hf O O Hf O O O O Hf O O O O O O O Hf O Hf O Hf O O Hf O O Hf Hf Hf Hf O Hf Hf O O Hf O O Hf O O O O O O Hf Hf O Hf O O O O O Hf Hf Hf O O Hf O Hf O O Hf O O O O Mg O O O Mg Mg Mg", "tags": "10110100000110001001000101100101011111111000110110010101111011101001000121111222212212211111221112221112111221121212212121112112121222221221122211111111", "positions_angstrom": [[3.219, 3.886, 11.701], [8.428, 9.501, 7.335], [1.306, 2.445, 9.387], [7.907, 7.961, 13.851], [6.46, 1.243, 5.859], [7.171, 6.815, 11.583], [7.334, 5.438, 5.576], [0.918, 10.482, 6.373], [5.293, 10.36, 8.103], [8.407, 6.592, 6.034], [3.147, 2.494, 5.942], [9.091, 5.742, 13.145], [6.827, 9.214, 13.715], [2.041, 4.934, 5.912], [6.105, 4.55, 7.825], [6.341, 0.931, 7.451], [5.345, 0.058, 9.69], [0.314, 2.493, 8.185], [7.405, 8.448, 8.031], [2.862, 6.496, 10.952], [0.814, 1.424, 7.095], [8.409, 8.034, 5.204], [5.873, 8.886, 7.642], [4.868, 5.144, 10.09], [0.693, 5.272, 6.78], [6.486, 8.096, 10.876], [4.837, 1.433, 11.761], [3.574, 0.929, 5.987], [9.287, 2.164, 8.579], [4.96, 2.626, 9.493], [3.861, 0.274, 7.463], [3.12, 8.95, 11.625], [2.281, 0.068, 5.475], [9.982, 9.165, 10.704], [3.882, 5.288, 11.393], [1.102, 5.583, 14.574], [6.803, 4.641, 14.019], [1.268, 7.942, 8.412], [8.89, 1.435, 10.02], [8.426, 7.047, 12.578], [3.468, 7.92, 10.422], [7.872, 6.982, 7.526], [10.147, 10.115, 5.424], [5.003, 0.852, 5.189], [5.055, 7.822, 10.232], [2.787, 8.164, 8.965], [0.218, 3.897, 7.444], [5.706, 1.493, 10.42], [0.48, 9.954, 11.765], [9.927, 5.966, 6.009], [1.153, 6.205, 8.007], [7.968, 9.392, 16.057], [7.592, 0.254, 5.198], [9.457, 8.043, 11.774], [3.555, 4.084, 7.952], [7.314, 1.703, 10.38], [4.776, 5.843, 12.632], [6.362, 9.246, 12.058], [0.385, 1.081, 12.301], [6.264, 4.364, 6.194], [5.282, 5.147, 14.0], [9.157, 10.308, 9.941], [0.309, 8.17, 9.72], [4.898, 4.13, 8.866], [9.788, 1.829, 11.324], [6.743, 2.852, 5.744], [3.355, 4.049, 6.327], [1.873, 1.636, 12.204], [0.94, 9.397, 7.577], [4.732, 4.597, 5.638], [8.635, 9.6, 5.726], [7.475, 8.459, 9.646], [4.078, 9.49, 19.782], [7.612, 0.784, 17.892], [7.571, 0.118, 13.959], [5.597, 4.417, 17.33], [8.694, 4.497, 14.704], [6.847, 0.743, 21.542], [1.549, 9.488, 19.576], [0.307, 2.49, 21.165], [6.847, 7.746, 21.554], [8.179, 5.993, 15.954], [6.847, 4.238, 21.548], [4.404, 4.244, 21.591], [3.71, 0.789, 16.025], [4.403, 7.738, 21.593], [4.082, 2.492, 19.777], [8.069, 7.717, 17.974], [5.12, 2.164, 16.551], [7.993, 4.243, 18.015], [2.777, 4.287, 17.979], [-0.106, 9.406, 15.634], [5.552, 2.49, 21.171], [9.325, 9.489, 19.785], [3.914, 4.036, 16.275], [4.894, 6.096, 15.308], [6.934, 2.635, 17.359], [4.405, 0.742, 21.593], [6.798, 5.998, 19.593], [5.55, 9.49, 21.174], [0.237, 6.505, 15.648], [2.9, 7.48, 17.676], [9.096, 0.588, 15.292], [0.302, 5.99, 21.167], [1.184, 2.589, 17.509], [1.194, 9.654, 17.265], [0.043, 0.982, 17.022], [2.964, 7.74, 20.062], [5.546, 5.991, 21.174], [2.342, 5.354, 15.681], [2.541, 0.711, 17.9], [8.211, 7.742, 20.076], [0.242, 4.297, 17.463], [6.797, 9.492, 19.589], [6.858, 5.923, 17.502], [4.081, 5.992, 19.774], [9.659, 4.244, 21.596], [2.512, 2.527, 15.988], [1.6, 7.743, 21.54], [4.987, 9.874, 16.787], [9.327, 5.994, 19.781], [1.338, 5.993, 17.457], [6.729, 9.408, 17.557], [2.632, 9.406, 15.875], [2.967, 4.241, 20.059], [1.573, 6.522, 13.402], [8.246, 2.576, 15.705], [1.554, 2.493, 19.576], [5.652, 7.58, 17.394], [1.6, 4.237, 21.533], [4.206, 8.009, 16.1], [2.969, 0.74, 20.06], [8.215, 4.242, 20.074], [9.66, 0.742, 21.594], [9.33, 2.494, 19.782], [0.305, 9.488, 21.166], [0.224, 7.855, 17.727], [8.217, 0.741, 20.071], [1.6, 0.738, 21.53], [4.352, 3.824, 14.281], [9.304, 7.809, 16.265], [1.551, 5.997, 19.58], [9.658, 7.738, 21.598], [6.802, 2.496, 19.587], [5.37, 8.852, 14.352], [1.489, 8.088, 12.396], [0.213, 4.232, 14.442], [10.264, 1.069, 13.798], [3.817, 0.782, 14.122], [2.658, 2.428, 10.582], [4.388, 10.136, 12.663], [3.535, 2.435, 13.11]]}, "run_times": ["melt and quench of 2 cells with the learned potential PET-MAD, 64 runs (152 atoms): 2,771 to 5,399 s each on 4 vCPUs (AMD EPYC, Intel Xeon).", "r²SCAN relaxation, 128 runs (152 atoms): 72 to 537 s each on 16 vCPUs (AMD EPYC, Intel Xeon).", "HSE06 single point, 4 runs (152 atoms): 340 to 747 s each on 16 vCPUs (AMD EPYC, Intel Xeon)."]}